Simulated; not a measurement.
{"formula": "SrAg6Al2", "space_group": "P4/mmm", "property": "electric field gradients and quadrupole couplings", "method": {"name": "r²SCAN", "program": "dft", "known_error": "In our tests on 74 crystals, 83 quadrupole couplings of various elements lay typically 10% from the measured ones, and within 25% four times in five, though small ones can be far off."}, "notes": ["The gradients are for atoms at rest. Vzz is the tensor's principal value of largest size. A coupling is the size of eQVzz/h, for the isotope's tabulated quadrupole moment Q (Stone, IAEA, INDC(NDS)-0833, 2021). A site's number counts its element's sites in the structure's order."], "caution": "Some of these results are doubtful; see the notes after them.", "values": {"sites": {"Sr": {"Vzz_1e21_V_per_m2": 0.3, "asymmetry": 0.0, "isotope": "87Sr", "quadrupole_coupling_size_MHz": 2.22, "highest_NQR_line_MHz": 0.37}, "Ag1": {"Vzz_1e21_V_per_m2": 2.49, "asymmetry": 0.0}, "Ag2": {"Vzz_1e21_V_per_m2": null}, "Ag3": {"Vzz_1e21_V_per_m2": -3.2, "asymmetry": 0.65}, "Al": {"Vzz_1e21_V_per_m2": -0.28, "asymmetry": 0.0, "Vzz_axis": "along c (towards a neighbouring Al)", "isotope": "27Al", "quadrupole_coupling_size_MHz": 0.978, "highest_NQR_line_MHz": 0.293}}}, "structure": {"cell": {"a": 4.591, "c": 8.592}, "sites": [["Sr", "1a", 0, 0, 0], ["Ag", "1b", 0, 0, 0.5], ["Ag", "1d", 0.5, 0.5, 0.5], ["Ag", "4i", 0, 0.5, 0.304], ["Al", "2h", 0.5, 0.5, 0.1556]], "relaxed_in": "r²SCAN", "starting_structure": "a calculated one from the Alexandria database"}, "ground_state": {"method": "r²SCAN", "program": "dft", "energy_above_hull_meV_per_atom": 64, "magnetic_order": "none"}, "notes_on_the_results": {"notes": ["In 10²¹ V/m², Vzz comes out as −0.2 (asymmetry 0.00) at Ag2. That isn't given as a value, since it changes much with the k-points.", "By Löwdin's projections, Al's p orbital along the axis of Vzz holds 0.86 electrons, and the two across it 0.89 each on average. These counts move charge from anions to cations, so they compare only between sites with like neighbours, and to about 0.03 electron. In our tests an imbalance of under 0.2 electron followed the gradient poorly.", "At Sr, Ag1 and Ag3, a coarser mesh of k-points may change the gradient by up to a quarter, or by 0.04 × 10²¹ V/m² where it is small."]}, "run_times": {"this_property": ["r²SCAN single point with electric field gradients (9 atoms, 2,250 k-points): 13 s on 16 vCPUs (AMD EPYC).", "r²SCAN single point with electric field gradients (9 atoms, 980 k-points): 43 s on 4 vCPUs (Intel Xeon).", "r²SCAN single point (9 atoms, 486 k-points): 25 s on 4 vCPUs (AMD EPYC).", "Together these used 8.0 vCPU-minutes."]}}